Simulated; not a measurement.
{"formula": "KPbAs", "space_group": "P6_3mc", "property": "refractive index and optical absorption", "method": {"name": "r²SCAN with spin–orbit coupling, by independent particles, with the shift that would give HSE06's gap without the coupling, and without excitons, local fields or phonons", "program": "dft", "known_error": "In our tests it missed 15 measured gaps of compounds of Tl, Pb or Bi by 0.4 eV on average, mostly too low, and eight refractive indices were 4% too high."}, "notes": ["Each transition is smeared by 0.1 eV, which limits how well an onset is placed.", "The remaining notes are on the crystal's structure and ground state.", "The ground state's two gaps alone don't show whether spin–orbit coupling has inverted the bands.", "Without spin–orbit coupling, the gap in r²SCAN+rVV10 of a compound of Pb, Bi or Po can be far wider than the real one, as it is in PbTe and Bi₂Te₃.", "With spin–orbit coupling a gap in r²SCAN+rVV10 is usually too narrow, unless the bands are inverted, so it needn't be nearer the real one than the gap without."], "caution": "Some of these results are doubtful; see the notes after them.", "structure": {"cell": {"a": 4.272, "c": 12.326}, "sites": [["K", "2b", "1/3", "2/3", 0], ["Pb", "2a", 0, 0, 0.2204], ["As", "2b", "1/3", "2/3", 0.3306]], "relaxed_in": "r²SCAN+rVV10", "starting_structure": "a calculated one from the Alexandria database"}, "values": {"refractive_index_at_long_wavelengths": 3.4, "electronic_permittivity": 11.6, "refractive_index_at_589_nm": 3.68, "refractive_index_at_589_nm_by_polarisation": {"across c": 4.03, "along c": 2.87}, "birefringence_at_long_wavelengths": 0.633, "birefringence_at_589_nm": 1.157, "abbe_number": null, "onset_of_direct_absorption_at_1_per_μm_eV": 0.52, "onset_above_band_gap_eV": 0.08, "onset_of_direct_absorption_at_10_per_μm_eV": 1.55, "direct_absorption_at_589_nm_per_μm": 25, "efficiency_of_an_ideal_solar_cell_0.5_μm_thick_by_direct_absorption_percent": 10.9}, "ground_state": {"method": "r²SCAN+rVV10", "program": "dft", "energy_above_hull_meV_per_atom": 0, "magnetic_order": "none"}, "notes_on_the_results": {"notes": ["Every transition is moved up by 0.09 eV, which without the coupling would make the least direct gap 0.86 eV, as in HSE06. The coupling narrows r²SCAN's least direct gap by 0.35 eV, to 0.43 eV, which the shift makes 0.51 eV. It narrows r²SCAN's band gap by 0.22 eV, and the same change turns the 0.65 eV in HSE06 into 0.44 eV.", "The polarisations' onsets lie close together: their spread, from where one reaches 1 per μm to where all do, is 0.01 eV.", "Up to 8 eV, the mean ε₂, smoothed by 0.1 eV, has a peak of 13 at 3.5 eV.", "Light of 589 nm lies above the direct gap, so the index there is the real part of a complex one, which we haven't tested and which can change fast with the wavelength. The mean index doesn't rise from 656 nm to 486, where it is 3.80 and 3.64, so it has no Abbe number.", "Sunlight (AM1.5G) offers 66.8 mA/cm² above the band gap of 0.44 eV, of which a film 500 nm thick on a mirror, with no reflection at its front, absorbs 63.0 by direct transitions. With only the radiative loss of a perfect absorber with that gap, a film's efficiency would be 10.9%.", "Without the coupling, by the same functional and shift, absorption would reach 1 per μm at 0.86 eV, which is 0.21 eV above its band gap of 0.65 eV; at 589 nm the absorption would be 19 per μm and the index 3.93; a film's efficiency would be 17.7%.", "The coupling could be strong enough here to have inverted the bands, which this crystal's symmetry wouldn't show. If it has, this isn't an ordinary insulator's spectrum."]}, "run_times": {"this_property": ["r²SCAN single point, 2 runs (6 atoms): 11 s (54 k-points) and 13 s (243 k-points) on 4 vCPUs (Intel Xeon).", "r²SCAN single point with band energies, 5 runs (6 atoms, 192 k-points): from 12 s (bands at 14 k-points) to 25 s (bands at 88 k-points) on 4 vCPUs (Intel Xeon), summing to 87 s.", "HSE06 single point with band energies (6 atoms, 147 k-points, bands at 5 k-points): 39 s on 16 vCPUs (Intel Xeon).", "r²SCAN+SOC single point with band energies (6 atoms, 147 k-points, with a search for the band edges over many further k-points): 6 s on 16 vCPUs (AMD EPYC).", "r²SCAN+SOC ground state and band symmetries (6 atoms, 72 k-points): 24 s on 16 vCPUs (Intel Xeon).", "r²SCAN+SOC single point with independent-particle optics (6 atoms, 324 k-points, 20,736-point k-mesh for the optics, 146 bands): 6.7 min on 16 vCPUs (AMD EPYC).", "r²SCAN single point with independent-particle optics (6 atoms, 324 k-points, 20,736-point k-mesh for the optics, 73 bands): 52 s on 16 vCPUs (AMD EPYC).", "r²SCAN single point with independent-particle optics (6 atoms, 192 k-points, 73 bands, k·p interpolation between the k-points): 51 s on 4 vCPUs (Intel Xeon).", "Together these used 2.5 vCPU-hours."]}}